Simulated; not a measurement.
{"formula": "Ba2AlGe2", "space_group": "Ibam", "property": "electric field gradients and quadrupole couplings", "method": {"name": "r²SCAN", "program": "dft", "known_error": "In our tests on 74 crystals, 83 quadrupole couplings of various elements lay typically 10% from the measured ones, and within 25% four times in five, though small ones can be far off."}, "notes": ["The gradients are for atoms at rest. Vzz is the tensor's principal value of largest size. A coupling is the size of eQVzz/h, for the isotope's tabulated quadrupole moment Q (Stone, IAEA, INDC(NDS)-0833, 2021)."], "caution": "Some of these results are doubtful; see the notes after them.", "values": {"sites": {"Ba": {"Vzz_1e21_V_per_m2": -4.72, "asymmetry": 0.76, "isotope": "137Ba", "quadrupole_coupling_size_MHz": 26.9, "highest_NQR_line_MHz": 14.7}, "Al": {"Vzz_1e21_V_per_m2": 0.97, "asymmetry": 0.32, "Vzz_axis": "along c", "isotope": "27Al", "quadrupole_coupling_size_MHz": 3.43, "highest_NQR_line_MHz": 1.01}, "Ge": {"Vzz_1e21_V_per_m2": -2.78, "asymmetry": 0.42, "isotope": "73Ge", "quadrupole_coupling_size_MHz": 13.2, "highest_NQR_line_MHz": 2.16}}}, "structure": {"cell": {"a": 7.139, "b": 13.903, "c": 6.483}, "sites": [["Ba", "8j", 0.1893, 0.3588, 0], ["Al", "4a", 0, 0, 0.25], ["Ge", "8j", 0.1973, 0.1045, 0]], "relaxed_in": "r²SCAN", "starting_structure": "a calculated one from the Alexandria database"}, "ground_state": {"method": "r²SCAN", "program": "dft", "energy_above_hull_meV_per_atom": 37, "magnetic_order": "none"}, "notes_on_the_results": {"notes": ["By Löwdin's projections, Al's p orbital along the axis of Vzz holds 0.59 electrons, and the two across it 0.69 each on average. These counts move charge from anions to cations, so they compare only between sites with like neighbours, and to about 0.03 electron. In our tests an imbalance of under 0.2 electron followed the gradient poorly.", "At Ba and Ge, a coarser mesh of k-points may change the gradient by up to a quarter, or by 0.04 × 10²¹ V/m² where it is small."]}, "run_times": {"this_property": ["r²SCAN single point with electric field gradients, 2 runs (10 atoms): 11 s (600 k-points) and 22 s (1,296 k-points) on 16 vCPUs (AMD EPYC).", "r²SCAN single point (10 atoms, 300 k-points): 30 s on 4 vCPUs (AMD EPYC).", "Together these used 11 vCPU-minutes."]}}